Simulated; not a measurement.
{"formula": "Ba2WS5", "space_group": "I4mm", "property": "Seebeck coefficient against doping and temperature", "of": {"carriers": "holes"}, "method": {"name": "Boltzmann equation at a constant relaxation time, on r²SCAN's bands with spin–orbit coupling and without rVV10", "program": "The DFT code and BoltzTraP2 26.3.1", "known_error": "In our tests on 18 doped crystals with gaps under 1 eV in r²SCAN, it missed 76 measured coefficients by 24 μV/K in the median, and nine in ten by under 100."}, "notes": ["BoltzTraP2 interpolated the bands from 117 k-points that symmetry leaves distinct, and misses further points near the edges by about 1 meV.", "Each mass is that of one parabolic band with as many holes and the same conductivity or Seebeck coefficient. Those are of the holes alone, and count the undoped crystal's own among them.", "The values without an axis are for grains of all orientations side by side.", "While one sign of carrier conducts, the coefficient depends on how the relaxation time changes with energy, and not on its length. The second set of values has scattering in proportion to the density of states, which in doped crystals missed measurements by more, nearly always falling short, and sometimes had the wrong sign.", "Doping only moves the Fermi level in the static crystal's bands, which is crude at 10²¹ per cm³. Phonon drag and polarons are left out, and whether the crystal can be so doped or so heated isn't calculated."], "caution": "Some of these results are doubtful; see the notes after them.", "structure": {"cell": {"a": 7.129, "c": 8.515}, "sites": [["Ba", "4b", 0, 0.5, 0], ["W", "2a", 0, 0, 0.1951], ["S", "2a", 0, 0, 0.9451], ["S", "8c", 0.227, 0.227, 0.2582]], "relaxed_in": "r²SCAN+rVV10", "starting_structure": "a calculated one from the Alexandria database"}, "values": {"net_doping_per_cm3": [1e+18, 1e+19, 1e+20, 1e+21], "seebeck_coefficient_microvolt_per_K": {"300 K": [492, 297, 128, 48], "600 K": [574, 403, 218, 93], "900 K": [108, 411, 284, 132]}, "seebeck_coefficient_with_scattering_by_density_of_states_microvolt_per_K": {"300 K": [429, 236, 74, -1], "600 K": [499, 326, 141, 19], "900 K": [58, 324, 194, 48]}, "seebeck_coefficient_by_axis_microvolt_per_K": {"a": {"300 K": [493, 298, 129, 48], "600 K": [576, 404, 219, 95], "900 K": [122, 415, 285, 133]}, "c": {"300 K": [483, 288, 118, 36], "600 K": [546, 386, 201, 74], "900 K": [-42, 355, 260, 107]}}, "conductivity_over_relaxation_time_1e18_per_ohm_m_s": {"300 K": [0.033, 0.33, 3.0, 20], "600 K": [0.029, 0.27, 2.6, 19], "900 K": [0.11, 0.25, 2.2, 17]}, "conductivity_over_relaxation_time_by_axis_1e18_per_ohm_m_s": {"a": {"300 K": [0.046, 0.45, 4.2, 28], "600 K": [0.04, 0.38, 3.6, 26], "900 K": [0.16, 0.35, 3.1, 24]}, "c": {"300 K": [0.0082, 0.081, 0.69, 3.6], "600 K": [0.0064, 0.061, 0.56, 3.3], "900 K": [0.029, 0.053, 0.44, 2.9]}}, "undoped_seebeck_coefficient_microvolt_per_K": {"600 K": 18, "900 K": 8}, "undoped_seebeck_coefficient_with_scattering_by_density_of_states_microvolt_per_K": {"600 K": 6, "900 K": -26}, "undoped_seebeck_coefficient_by_axis_microvolt_per_K": {"a": {"600 K": 35, "900 K": 23}, "c": {"600 K": -151, "900 K": -137}}, "undoped_conductivity_over_relaxation_time_1e18_per_ohm_m_s": {"600 K": 0.0071, "900 K": 0.11}, "undoped_conductivity_over_relaxation_time_by_axis_1e18_per_ohm_m_s": {"a": {"600 K": 0.0097, "900 K": 0.15}, "c": {"600 K": 0.002, "900 K": 0.03}}, "undoped_carriers_of_each_sign_per_cm3": {"600 K": 1.3e+17, "900 K": 2.4e+18}, "fermi_level_below_the_valence_band_top_eV": {"300 K": [-0.08, -0.02, 0.07, 0.25], "600 K": [-0.23, -0.11, 0.02, 0.23], "900 K": [-0.32, -0.22, -0.04, 0.2]}, "conductivity_mass_in_electron_masses": {"300 K": [0.85, 0.85, 0.93, 1.4], "600 K": [1.0, 1.0, 1.1, 1.5], "900 K": [1.2, 1.2, 1.3, 1.6]}, "seebeck_mass_in_electron_masses": {"300 K": [0.99, 0.99, 1.1, 1.6], "600 K": [1.1, 1.1, 1.2, 1.7], "900 K": [1.3, 1.3, 1.4, 1.7]}, "highest_power_factor_over_relaxation_time_1e10_W_per_m_K2_s": {"300 K": 4.9, "600 K": 16, "900 K": 30}, "doping_at_that_power_factor_per_cm3": {"300 K": 1e+20, "600 K": 1e+21, "900 K": 1e+21}, "seebeck_coefficient_at_that_power_factor_microvolt_per_K": {"300 K": 130, "600 K": 93, "900 K": 132}, "with_a_coefficient_of_at_least_100_microvolt_per_K": {"highest_power_factor_over_relaxation_time_1e10_W_per_m_K2_s": {"600 K": 16}, "doping_at_that_power_factor_per_cm3": {"600 K": 8e+20}, "seebeck_coefficient_at_that_power_factor_microvolt_per_K": {"600 K": 100}}, "gap_of_these_bands_eV": 0.67}, "ground_state": {"method": "r²SCAN+rVV10", "program": "dft", "energy_above_hull_meV_per_atom": 57, "magnetic_order": "none"}, "notes_on_the_results": {"notes": ["The undoped crystal's own electrons and holes change the coefficient by 10 μV/K or more up to 10¹⁸ per cm³ at 600 K and up to 10¹⁹ at 900 K, and the second set's often at heavier doping and lower temperature too. Those values hang on the gap, and on giving electrons and holes the same relaxation time. r²SCAN usually makes a gap too narrow. HSE06 gives these bands a gap of 1.20 eV.", "The bands have a gap of 0.67 eV, against a gap of 0.67 eV without spin–orbit coupling.", "Within 0.3 eV of their top, the valence bands have maxima at Γ (one valley).", "The undoped values hang on the gap, and the coefficient above all on the assumption that electrons and holes have the same relaxation time. At 900 K the two sets disagree even in its sign, so the bands alone don't settle it. At 300 K the gap is too wide for the sums to give them.", "The highest power factor is sought among the dopings of 10¹⁷ to 10²¹ per cm³ that give the coefficient the carriers' own sign, and leave the Fermi level within 0.5 eV of the gap. At 600 and 900 K it is still rising at one of those limits. At 600 K its coefficient is under 100 μV/K in size, so the carriers' own conduction of heat would leave a poor thermoelectric.", "The remaining notes are on the crystal's structure and ground state.", "At its size, the gap in r²SCAN+rVV10 is typically 20 to 40% too narrow, by our tests, and can be under half the real one."]}, "run_times": {"this_property": ["r²SCAN single point, 2 runs (8 atoms): 7 s (192 k-points) and 8 s (75 k-points) on 4 vCPUs (AMD EPYC).", "r²SCAN single point with band energies, 2 runs (8 atoms, 5×5×5 k-mesh): 9 s (bands at 59 k-points) and 11 s (bands at 6 k-points) on 4 vCPUs (AMD EPYC).", "r²SCAN+SOC single point with band energies, 3 runs (8 atoms, 5×5×5 k-mesh): from 13 s (bands at 35 k-points) to 16 s (bands at 91 k-points) on 16 vCPUs (Intel Xeon), summing to 43 s.", "BoltzTraP2, band interpolation and Boltzmann transport (8 atoms, 16 bands, 117 irreducible k-points): 7 s on 4 vCPUs (AMD EPYC).", "BoltzTraP2, band interpolation and search for valleys (8 atoms, 16 bands, 117 irreducible k-points): 2 s on 4 vCPUs (AMD EPYC).", "Together these used 14 vCPU-minutes."]}}